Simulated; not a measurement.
{"formula": "Be3(PO4)2·2H2O", "space_group": "C2/c", "property": "Bader charges", "method": {"name": "r²SCAN, with Bader's analysis of the density", "program": "our DFT code", "known_error": "In our tests on over 100 crystals, our DFT code's and VASP's mean charges of an element differed by 0.01 e in the median, and by about 0.3 e at most, in perchlorates, where our DFT code's match a calculation with all the electrons."}, "notes": ["Sites are numbered by element in the order of the structure's list, and are given only where an element's atoms differ by 0.05 e or more.", "A Bader charge is not an oxidation state: in a salt it's usually smaller, and in an alloy it also counts how the atoms share the space.", "Our own script averages the atoms' charges, and gives any maximum of the density on a bond between two like atoms of a non-metal or metalloid to those atoms.", "The remaining notes are on the crystal's structure and ground state.", "The gap in r²SCAN is typically 20 to 30% too narrow, by our tests."], "structure": {"cell": {"a": 15.95, "b": 4.57, "c": 9.531, "beta": 94.36}, "sites": [["Be", "4e", 0, 0.1941, 0.25], ["Be", "8f", 0.2479, 0.0498, 0.1575], ["H", "8f", 0.0651, 0.3904, 0.6878], ["H", "8f", 0.0916, 0.3403, 0.0945], ["P", "8f", 0.1551, 0.0464, 0.3965], ["O", "8f", 0.0462, 0.4254, 0.1458], ["O", "8f", 0.0663, 0.0158, 0.8336], ["O", "8f", 0.1668, 0.0782, 0.0456], ["O", "8f", 0.1757, 0.3706, 0.3941], ["O", "8f", 0.219, 0.1123, 0.8026]], "relaxed_in": "r²SCAN", "starting_structure": "a measured one from the Crystallography Open Database"}, "values": {"mean_charges_e": {"Be": 1.77, "H": 0.65, "P": 3.91, "O": -1.57}, "charges_of_unlike_sites_e": {"O1": -1.31, "O2": -1.62, "O3": -1.62, "O4": -1.63, "O5": -1.67}, "mean_basin_volumes_Å3": {"Be": 1.4, "H": 1.9, "P": 2.7, "O": 15.6}}, "ground_state": {"method": "r²SCAN", "program": "our DFT code", "energy_above_hull_meV_per_atom": 0, "magnetic_order": "none"}, "run_times": {"this_property": ["Our DFT code, r²SCAN single point with Bader charges (38 atoms, 120 k-points): 18 s on 16 vCPUs (AMD EPYC)."]}}